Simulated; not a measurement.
{"formula": "CaHfZn", "space_group": "P4/nmm", "property": "relaxed structure and formation energy", "method": {"name": "r²SCAN", "program": "dft", "known_error": "On alloys and other crystals with few anions or none in our tests, it missed measured formation enthalpies by 0.05 eV per atom and volumes by 1.5% on average. Its competing phases and elements may have used any of our builds. Put on one zero, their energies agreed within 0.13 meV per atom in nine of ten, but about one magnetic run in fifty ended in another state."}, "notes": ["A learned potential took the relaxation's first steps, and DFT finished it. No distortion of lower symmetry was looked for, except any that an order of spins or orbitals brings, so the crystal may be unstable against one.", "In our tests the cohesive energies of 22 transition metals missed by 0.4 eV per atom on average, and a compound carries its elements' errors in proportion.", "The states at the Fermi level are averaged over about 0.1 eV.", "The formation energy is relative to fcc Ca, hcp Hf and hcp Zn."], "structure": {"origin_choice": 2, "cell": {"a": 3.461, "c": 12.051}, "sites": [["Ca", "2c", 0.25, 0.25, 0.1345], ["Hf", "2c", 0.25, 0.25, 0.4213], ["Zn", "2c", 0.25, 0.25, 0.6982]], "relaxed_in": "r²SCAN", "before_relaxation": {"source": "a calculated one from the Open Quantum Materials Database", "space_group": "P4/nmm", "origin_choice": 2, "cell": {"a": 3.416, "c": 12.28}, "sites": [["Ca", "2c", 0.25, 0.25, 0.1291], ["Hf", "2c", 0.25, 0.25, 0.4212], ["Zn", "2c", 0.25, 0.25, 0.7071]]}}, "values": {"formation_energy_eV_per_atom": -0.121, "cohesive_energy_eV_per_atom": 3.43, "band_gap_eV": 0.0, "states_at_fermi_level_per_eV_per_atom": 0.68, "unenhanced_sommerfeld_coefficient_mJ_per_K2_per_mol_of_atoms": 1.61, "density_g_per_cm3": 6.53, "volume_Å3_per_atom": 24.06, "magnetic_order": "antiferromagnetic", "kind_of_order_is_decided_in_this_method": true, "net_moment_μB_per_formula_unit": 0.0, "dimensions_of_bonding": 3, "is_polar": false, "nearest_neighbours_Å": {"Hf–Zn": 2.84, "Ca–Zn": 3.17}, "neighbours": {"Ca": "4 Zn at 3.17 Å, 1 Hf at 3.46 Å and 8 Ca (4 at 3.46 and 4 at 4.06 Å)", "Hf": "5 Zn (4 at 2.84 and 1 at 3.34 Å), 8 Hf (4 at 3.10 and 4 at 3.46 Å) and 1 Ca at 3.46 Å", "Zn": "5 Hf (4 at 2.84 and 1 at 3.34 Å) and 4 Ca at 3.17 Å"}, "shortest_distances_of_other_pairs_Å": {"Zn–Zn": 3.46}, "energy_above_hull_meV_per_atom": null}, "notes_on_the_results": {"notes": ["The energy above the hull has no value, since the competing phases weren't searched for spins that no one atom holds, which could lower them too. Nor were the elements, so the formation energy may be too low. The crystal's state without spin lies at least 67 meV per atom above the hull, by our list of measured and predicted phases in the same method, and perhaps much more.", "The spin density's absolute value adds up to 0.40 μB per formula unit, and the moments within atomic spheres, without their signs, to 0.08. Before it's relaxed, this state lies 1.5 meV per atom below the one without spin, and 1.4 on a finer k-mesh. Another pattern of the spins is too close in energy to rank, so the pattern is in doubt, and with it the bands near the Fermi level. DFT often gives a metal weak moments that the real one lacks, so this one's may not be real.", "Its bands and formation energy have no values with spin–orbit coupling, since the run with it ended with other moments than the run without, which may or may not be the coupling's doing. Those runs have no gap, with the coupling or without it."]}, "run_times": {"relaxation_and_ground_state": ["The learned potential PET-MAD, first guess at the structure, which DFT may not use (6 atoms): 11 s on 4 vCPUs (AMD EPYC).", "r²SCAN single point, 10 runs: from 8 s (6 atoms, 324 k-points, light settings) to 83 s (12 atoms, 162 k-points, spin-polarised, light settings) on 4 vCPUs (AMD EPYC), summing to 4.9 min.", "r²SCAN single point, 4 runs (12 atoms, 192 k-points, spin-polarised, light settings): 13 to 18 s each on 16 vCPUs (AMD EPYC), summing to 60 s.", "r²SCAN relaxation (6 atoms, 256 k-points, 7 steps): 23 s on 4 vCPUs (AMD EPYC).", "r²SCAN relaxation (6 atoms, 588 k-points, 6 steps): 7 s on 16 vCPUs (AMD EPYC).", "r²SCAN single point, 23 runs: from 8 s (6 atoms, 128 k-points, light settings) to 3.4 min (6 atoms, 1,452 k-points, spin-polarised) on 4 vCPUs (Intel Xeon), summing to 18 min.", "r²SCAN relaxation (6 atoms, 576 k-points, spin-polarised, 5 steps): 8.6 min on 4 vCPUs (Intel Xeon).", "r²SCAN single point with band energies (6 atoms, 576 k-points, bands at 170 k-points, spin-polarised): 2.1 min on 4 vCPUs (Intel Xeon).", "r²SCAN single point with density of states (6 atoms, 144 k-points, 1,152-point k-mesh for the density of states, spin-polarised): 76 s on 4 vCPUs (Intel Xeon).", "r²SCAN+SOC single point with density of states (6 atoms, 144 k-points, 1,152-point k-mesh for the density of states): 10 min on 4 vCPUs (Intel Xeon).", "Together these used 3.3 vCPU-hours."]}}